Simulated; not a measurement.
{"formula": "Co5GaAl2B2", "space_group": "P4/mbm", "property": "vacancy", "of": {"defect": "Ga vacancy", "charge": 0}, "method": {"name": "r²SCAN supercell, relaxed in a fixed cell", "program": "dft", "known_error": "In 25 pure metals the vacancy's energy was 0.3 eV from the measured one on average and up to 1.1 eV off; no alloy or metallic compound was checked, and of magnetic compounds only two oxides, whose O vacancies were 0.3 and 0.9 eV too high."}, "notes": ["It is in an antiferromagnetic supercell of 80 atoms that repeats every 10.2 Å.", "In the compound the chemical potential of Ga is at most its element's, and wherever it is lower, the vacancy costs less by as much.", "The remaining notes are on the crystal's structure and ground state.", "r²SCAN puts the magnetic metals Cr, Fe and Co too low in energy beside many of their compounds, so one that has been made can seem unstable, most of all where that element is among its competing phases."], "caution": "The crystal's structure or ground state is in some doubt; see the notes after the results.", "structure": {"cell": {"a": 8.484, "c": 2.789}, "sites": [["Co", "2c", 0, 0.5, 0.5], ["Co", "8j", 0.0721, 0.2172, 0.5], ["Ga", "2a", 0, 0, 0], ["Al", "4g", 0.175, 0.675, 0], ["B", "4g", 0.3762, 0.8762, 0]], "relaxed_in": "r²SCAN", "starting_structure": "a calculated one from the Alexandria database"}, "values": {"formation_energy_with_its_atom_put_in_its_element_eV": 2.05, "the_same_with_no_atom_moved_eV": 2.25, "element_as": "α-Ga (space group Cmce)", "change_of_net_moment_muB": 0.0}, "ground_state": {"method": "r²SCAN", "program": "dft", "energy_above_hull_meV_per_atom": 18, "magnetic_order": "antiferromagnetic"}, "notes_on_the_results": {"notes": ["Relaxing moves the nearest atoms: 8 Co by 0.03 Å inwards; 2 Ga by 0.03 Å inwards.", "A learned potential (PET-OMat) gave DFT its first guess, and found no other low minimum by pushing the atoms around this vacancy.", "The remaining notes are on the crystal's structure and ground state.", "DFT often gives a metal weak moments that the real one lacks, so this one's may not be real."]}, "run_times": {"this_property": ["The learned potential PET-OMat, relaxations of a supercell with a vacancy (79 atoms, 1 defect position): 45 s on 16 vCPUs (Intel Xeon).", "r²SCAN relaxation in a fixed cell, 2 runs (3×3×3 k-mesh, spin-polarised): 73 s (79 atoms, 4 steps) and 95 s (80 atoms, 5 steps) on 16 vCPUs.", "r²SCAN single point, 3 runs (spin-polarised): from 38 s (20 atoms, 768 k-points) to 5.8 min (79 atoms, 192 k-points) on 16 vCPUs, summing to 7.5 min.", "r²SCAN single point (20 atoms, 108 k-points, spin-polarised): 32 s on 4 vCPUs (AMD EPYC).", "Together these used 3.0 vCPU-hours.", "Its runs, timed or not, include those on the perfect crystal, but not any shared ones behind its element's energy."]}}